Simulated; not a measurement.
{"formula": "Na3PSe4", "space_group": "I-43m", "property": "orbital make-up of the electronic states", "method": {"name": "r²SCAN, with Löwdin's projections of the states", "program": "our DFT code", "known_error": "In our tests on 61 crystals, our DFT code and VASP agreed within 0.05 eV on a centre and 1 point on a share nine times in ten, but another choice of orbitals often changes a share by 10 to 60% of itself, and typically moves a centre by 0.1 eV, or by 0.3 for an early metal's d and 0.7 for a metal's p."}, "notes": ["Our DFT code projects the states on free atoms' orbitals, made orthogonal by Löwdin's method, and our own script averages over energy, so counts and shares are approximate.", "A shell's centre is the mean energy of the middle 80% of its filled states, over all its element's atoms, and its marks are the means around their 10% and 90% points. Its count includes its share of the bonds, so a formally empty shell has one too.", "Energies are from the valence-band top, and states are counted down to −17 eV. A shell may have gaps between its marks, so its centre is a mean and needn't be a level. Weight in a distant band can pull a mark far out, and the centre too.", "The shares of the highest filled and the lowest empty state are means over any states that are degenerate with them. Those within 0.3 eV can differ, since a flatter band nearby can outweigh that state.", "These states are calculated without spin–orbit coupling, which would split Se 4p.", "The remaining notes are on the crystal's structure and ground state.", "The gap in r²SCAN is typically 20 to 30% too narrow, by our tests."], "caution": "Some of these results are doubtful; see the notes after them.", "structure": {"cell": {"a": 7.306}, "sites": [["Na", "6b", 0, 0.5, 0.5], ["P", "2a", 0, 0, 0], ["Se", "8c", 0.1758, 0.1758, 0.1758]], "relaxed_in": "r²SCAN", "starting_structure": "a calculated one from the Materials Project"}, "values": {"filled_shells": {"P 3p": {"electrons_per_atom": 3.0, "centre_eV": null, "lower_mark_eV": null, "upper_mark_eV": -4.1}, "Se 4p": {"electrons_per_atom": 4.7, "centre_eV": -2.03, "lower_mark_eV": -5.1, "upper_mark_eV": -0.6}}, "shares_within_0.3_eV_of_the_valence_band_top_percent": {"Se 4p": 99, "the rest": 1}, "shares_within_0.3_eV_of_the_conduction_band_bottom_percent": {"Se 4p": 57, "P 3p": 1, "the rest": 42}, "shares_of_the_highest_filled_state_percent": {"Se 4p": 100}, "shares_of_the_lowest_empty_state_percent": {"Se 4p": 56, "the rest": 44}}, "ground_state": {"method": "r²SCAN", "program": "our DFT code", "energy_above_hull_meV_per_atom": 0, "magnetic_order": "none"}, "notes_on_the_results": {"notes": ["Part of P 3p lies far down, among the s bands, which pull its lower mark down to −12.7 eV, and can pull its centre too, which comes out at −6.46 eV, so neither is given as a value.", "The rest of the states lies in shells that aren't named, such as most elements' outer s, or in no orbital, as between the atoms. At the conduction-band bottom it is so large that the named shells are a poor description. Most metals' empty p shells aren't projected on, so their neighbours' counts and shares take in part of that weight."]}, "run_times": {"this_property": ["Our DFT code, r²SCAN single point with density of states (8 atoms, 5×5×5 k-mesh, 11×11×11 k-mesh for the density of states): 10 s on 16 vCPUs (AMD EPYC)."]}}